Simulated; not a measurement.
{"step": "AlHF2* → AlHF* + F*", "face": "IrAl(110)", "about": "Part of a network of reactions for the thermal atomic layer deposition of IrAl on itself. The slab was cut from the crystal at rev-vdW-DF2's lattice (a = 3.006 Å), and is 6.5 Å thick, with its lowest 50% of atoms held and Al and Ir outermost. In rev-vdW-DF2 it had the lowest surface energy, by only 1 to 3%, of 8 endings of 5 low-index faces that aren't polar, each in its smallest cell, at chemical potentials midway between those of the film's equilibria with its two neighbouring solids. In rev-vdW-DF2's tests of this slab with Cl, CO and an adatom, a finer k-mesh than the energies' moved an energy of adsorption by up to 0.04 eV (2.2%), a wider cell (where the site was the same) by 0.02 eV (1.0%), and more held layers by 0.08 eV (4.1%), where the percentages are of those energies' mean size.", "method": "Plane-wave PAW DFT in our DFT code. rev-vdW-DF2 made the structures and vibrations, from starts that learned potentials proposed, and r²SCAN+rVV10, optB88-vdW and RPBE are single points on those structures. optB88-vdW is close kin to rev-vdW-DF2, so their agreement shows little, and RPBE has no dispersion, so it binds large fragments too weakly. A star marks what is adsorbed. Each fragment is alone in its cell on a clean face, where a film that grows is crowded and rough. Energies are electronic, with no zero-point energy unless they say so. The slab is Al32Ir32, with its lowest 32 atoms held, in a cell of 1.02 nm² by 22.5 Å, with a dipole correction. Its k-mesh is 2×2 shifted for structures and 3×3 for energies, which are extrapolated from a Gaussian smearing of 0.2 eV. Each energy had a search for lower electronic states. rev-vdW-DF2's also tested for a magnet, and the other methods have spin only where it found one. Wavenumbers are with the slab held still, so by the reduced mass the stretch of a bond to one of its atoms is too low, by up to about half where that atom is much the lighter. Reactants and products are each at their lowest found, and apart, from runs that aren't among those timed here. Free molecules and solids were relaxed in rev-vdW-DF2 too, in cells and meshes of their own, and each method has one cutoff for them and the slab. Atoms count as bonded within 1.22 times the sum of their covalent radii plus 0.1 Å, and hollows of different stacking aren't told apart.", "search": "The learned potential PET-MAD began 18 scans and 40 guesses with the bonds half made, and refined the lowest, which it also tried at 24 other places. Another learned potential climbed from 32 copies of the lowest tops. A second search began from a low pose of AlHF2* that DFT had relaxed, and DFT also tried pulling that apart. DFT tried 3 of the lowest paths, and a lower one may exist. Moves between sites and conformers are taken to be faster than the step. One calculator jumped between all these structures, which is the likely cause of any warning on its trajectory's energy.", "known_errors": ["Against 15 barriers of small molecules on Ru, Rh, Ir and NiAl, derived from measurements (three are those of functionals that match molecular beams, one of them RPBE), the mean absolute error was 0.41 eV (46% of the mean size) in rev-vdW-DF2, 0.50 (55%) in r²SCAN+rVV10, 0.35 (39%) in optB88-vdW and 0.16 (18%) in RPBE. On average rev-vdW-DF2 put the 7 from the gas 0.56 eV (77%) too low, the 5 splittings on the surface 0.29 eV (31%) too low and the 3 recombinations 0.28 eV (22%) too high. In rev-vdW-DF2, 29 differences between them of over 0.2 eV (0.87 on average) were 58% off, and 86% had the right sign. So rev-vdW-DF2 missed our pass mark (0.2 eV and 25%, with differences under 50% off and 85% right in sign). RPBE met it. Trends between faces are barely tested. No measured case had a halogen, a precursor or a large ligand, or was on Mo or a silicide.", "In all 26 whole reactions that were checked against tabulated enthalpies (of metal halides, carbonyls and RuO₄), all four methods put the way from the gaseous precursor to the film too far uphill, by a mean 1.6 to 1.9 eV a molecule (47% to 57% of the mean size). Their spread doesn't show this error, and how it's shared among the steps is unknown.", "A random 162 steps were searched again on PET-MAD alone, about three times as hard and from another seed. In rev-vdW-DF2 its top was over 0.1 eV lower (about 14% of a typical barrier) in 24, and that much higher in 11. Only 10 of the lower ones were converged saddles that lead to the products, and those were at most 0.5 eV lower.", "As a test of the program alone, VASP made r²SCAN+rVV10 single points on the same structures for 1099 steps of smaller fragments without spin. Its barriers differed from our DFT code's by a mean 0.004 eV (0.6% of their mean size), and by at most 0.03."], "outcome": "The top is a saddle that was converged on DFT's forces, with a negative curvature along its mode. DFT relaxations from its two sides gave the structures before and after it. Those could stop at 0.05 eV/Å, so either may be a shelf and no true minimum.", "top_above_the_reactants_eV": {"rev-vdW-DF2": 1.13, "r²SCAN+rVV10": 1.14, "optB88-vdW": 1.16, "RPBE": 1.2, "range": "0.07 eV, 6% of their mean size (0.03 eV without RPBE)"}, "top_above_the_free_molecule_eV": {"rev-vdW-DF2": -1.91, "r²SCAN+rVV10": -2.39, "optB88-vdW": -1.81, "RPBE": -1.28, "range": "1.11 eV, 60% of their mean size (0.58 eV without RPBE)", "signs": "agree"}, "reaction_energy_eV": {"rev-vdW-DF2": 1.02, "r²SCAN+rVV10": 1.13, "optB88-vdW": 1.0, "RPBE": 0.9, "range": "0.23 eV, 23% of their mean size (0.13 eV without RPBE)", "signs": "agree"}, "rates": {"about": "By transition-state theory, at kT/h over the highest in free energy of the top and the two sides, with no tunnelling, diffusion or count of equivalent paths. Where two fragments meet, a constant is per site, and is to be multiplied by both coverages. The adsorbate's atoms vibrate harmonically on a rigid slab, with imaginary modes and those under 50 cm⁻¹ raised to that, which understates the entropy of what is loosely bound.", "°C": [200, 300, 400], "forward": {"rev-vdW-DF2_zero_point_change_to_the_top_eV": -0.02, "rev-vdW-DF2_prefactor_over_the_top_at_300_°C_per_s": "6.7e+12", "log10_rate_constant_per_s": {"rev-vdW-DF2": [1.0, 3.1, 4.6], "r²SCAN+rVV10": [0.9, 3.0, 4.5], "optB88-vdW": [0.7, 2.8, 4.3], "RPBE": [0.2, 2.5, 4.0], "range": [0.8, 0.6, 0.6], "range_without_RPBE": [0.3, 0.3, 0.3]}}, "backward": {"rev-vdW-DF2_zero_point_change_to_the_top_eV": 0.01, "rev-vdW-DF2_prefactor_over_the_top_at_300_°C_per_s": "6.9e+11", "log10_rate_constant_per_s": {"rev-vdW-DF2": [10.6, 10.8, 11.0], "r²SCAN+rVV10": [11.8, 11.8, 11.8], "optB88-vdW": [10.1, 10.4, 10.6], "RPBE": [8.6, 9.2, 9.5], "range": [3.2, 2.6, 2.3], "range_without_RPBE": [1.7, 1.4, 1.2]}}, "from_the_gas": {"about": "Of an ideal gas that is trapped at every collision, and then either leaves or takes this step, on 15 sites a nm².", "collisions_per_site_and_s_at_10_Pa": [9900.0, 9000.0, 8300.0], "log10_chance_per_collision": {"rev-vdW-DF2": [0.0, 0.0, 0.0], "r²SCAN+rVV10": [0.0, 0.0, 0.0], "optB88-vdW": [0.0, 0.0, 0.0], "RPBE": [0.0, 0.0, 0.0], "range": [0.0, 0.0, 0.0], "range_without_RPBE": [0.0, 0.0, 0.0]}}}, "in_rev-vdW-DF2": {"apart": {"AlHF2*": "Al to 2 Al and 2 Ir; F to 1 Al; H to 1 Ir", "AlHF*": "Al to 2 Al and 2 Ir; H to 1 Ir", "F*": "F to 1 Al"}, "along_the_path": {"before": {"eV_against_the_top_on_the_structures_mesh": -1.15, "parting_Al1–F2_Å": 1.8, "bonded": "Al to 2 Al and 2 Ir; F to 1 Al; H to 1 Ir"}, "top": {"eV_against_the_top_on_the_structures_mesh": 0.0, "parting_Al1–F2_Å": 3.27, "bonded": "Al to 2 Al and 2 Ir; F to 2 Al; H to 1 Ir"}, "after": {"eV_against_the_top_on_the_structures_mesh": -0.1, "parting_Al1–F2_Å": 3.73, "bonded": "Al to 2 Al and 2 Ir; F to 1 Al; H to 1 Ir"}}, "at_the_top": {"bonds_to_the_slab_Å": {"Al1–Ir(s)": [2.38, 2.51], "Al1–Al(s)": [2.87, 2.97], "F2–Al(s)": [1.99, 2.06], "H4–Ir(s)": [1.64]}, "own_bonds_Å": {"Al1–F3": 1.66}, "bader_charge_e": 0.12, "bader_charges_e": {"Al1": 2.09, "F2": -0.89, "F3": -0.87, "H4": -0.21}, "work_function_eV": {"clean": 5.22, "with_it": 5.49}, "d_band_centre_of_the_bonded_atoms_when_clean_eV": -1.69, "largest_move_of_a_slab_atom_Å": 0.22, "wavenumbers_cm-1": "46 63 102 180 213 221 270 306 446 627 843 1947", "structure_Å": "Al1 0.00 0.00 1.80; F2 1.33 -2.94 1.27; F3 -0.09 -0.05 3.45; H4 -0.91 -1.83 1.48; Al(s) 1.82 -1.44 -0.06; Al(s) -1.81 1.15 -0.12; Ir(s) 0.90 1.03 -0.15; Ir(s) -0.98 -1.34 -0.08; Al(s) 0.03 -3.81 0.04"}}, "notes": ["No barrier was sought between the gas and its adsorbed state."], "doubts": ["Some of these results are doubtful; see the notes after them."], "notes_on_the_results": {"doubts": ["AlHF2* is 0.96 eV higher in rev-vdW-DF2 in the lowest pose found with no bond past the usual limit.", "AlHF* is 0.62 eV higher in rev-vdW-DF2 in the lowest pose found with no bond past the usual limit.", "On a rigid slab the saddle has no imaginary mode, so its lowest one is left out of the rates."]}, "run_times": ["a search for a fragment's poses with the learned potential PET-MAD (68 atoms): 268 s on 16 vCPUs (AMD EPYC).", "a search for a step's saddles with the learned potential PET-MAD, 2 runs (68 atoms): 543 to 1,465 s each on 16 vCPUs (AMD EPYC, Intel Xeon).", "rev-vdW-DF2 search for a saddle and its ends in our DFT code, with the learned potential PET-MAD choosing the steps, 4 runs (68 atoms): 282 to 1,386 s each on 16 vCPUs (AMD EPYC, Intel Xeon).", "rev-vdW-DF2 relaxation of a slab in our DFT code (64 atoms): 18 s on 16 vCPUs (AMD EPYC).", "rev-vdW-DF2 single point on a slab in our DFT code, with a search for lower electronic states, 3 runs (64 to 68 atoms): 18 to 173 s each on 16 vCPUs (AMD EPYC).", "r²SCAN+rVV10 single point on a slab in our DFT code, with a search for lower electronic states, 2 runs (64 to 68 atoms): 67 to 90 s each on 16 vCPUs (AMD EPYC).", "optB88-vdW single point on a slab in our DFT code, with a search for lower electronic states, 2 runs (64 to 68 atoms): 24 to 75 s each on 16 vCPUs (AMD EPYC, Intel Xeon).", "RPBE single point on a slab in our DFT code, with a search for lower electronic states, 2 runs (64 to 68 atoms): 18 to 53 s each on 16 vCPUs (AMD EPYC, Intel Xeon).", "searches for saddles and their ends with a learned potential, and not DFT (68 atoms): 7 s on one shared H100.", "rev-vdW-DF2 force constants of an adsorbate by finite differences in our DFT code (68 atoms): 459 s on 16 vCPUs (AMD EPYC)."]}